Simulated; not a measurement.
{"series": "Responses to fields and strains: GaN with n Lu on cation sites, in a cell of 48 formula units, as a film at +1% strain", "what_changes": "the number n", "about": "These values are gathered from the members' own records, and the series may have further members that aren't given here. A pair of members is compared in the methods that have both. The methods disagree on it if two put it in opposite orders, each by more than any stated margin, and it's otherwise too close to tell if one is within that margin. Signs are counted likewise. A percentage is null where the mean size is within the margin. Agreement between methods doesn't show that they're right.", "quantities": [{"quantity": "the wurtzite phase's static permittivity along c", "methods_and_checks": ["DFT, for one domain at 0 K, from structures that the learned potential PET-MAD proposed. Each functional has its own relaxations. Against measurements, the static permittivity of stress-free cells in r²SCAN+rVV10 had errors of +0 to +1% (2 values) in GaN."], "members": [{"member": "n = 0 (Ga48N48)", "r²SCAN+rVV10": 10.66, "r²SCAN": 10.74, "PBEsol": 11.33, "LDA": 10.83}, {"member": "n = 4 (Ga44Lu4N48)", "r²SCAN+rVV10": 11.37, "r²SCAN": 11.44, "PBEsol": 12.04, "LDA": 11.56}, {"member": "n = 8 (Ga40Lu8N48)", "r²SCAN+rVV10": 12.05, "r²SCAN": 12.12, "PBEsol": 12.75, "LDA": 12.28}, {"member": "n = 16 (Ga32Lu16N48)", "r²SCAN+rVV10": 13.66, "r²SCAN": 13.69, "PBEsol": 14.41, "LDA": 13.96}], "agreement": {"margin": 0.05, "all methods": {"on_each_member's_sign": {"agree": 4, "disagree": 0}, "on_each_pair's_order": {"agree": 6, "disagree": 0}}, "r²SCAN against r²SCAN+rVV10": {"on_each_member's_sign": {"agree": 4, "disagree": 0}, "on_each_pair's_order": {"agree": 6, "disagree": 0}, "mean_difference": 0.0625, "mean_absolute_difference_as_percent_of_the_mean_size": 0.5, "mean_absolute_difference_in_changes_between_members_as_percent_of_their_mean_size": 1.5}, "PBEsol against r²SCAN+rVV10": {"on_each_member's_sign": {"agree": 4, "disagree": 0}, "on_each_pair's_order": {"agree": 6, "disagree": 0}, "mean_difference": 0.697, "mean_absolute_difference_as_percent_of_the_mean_size": 5.8, "mean_absolute_difference_in_changes_between_members_as_percent_of_their_mean_size": 2.8}, "LDA against r²SCAN+rVV10": {"on_each_member's_sign": {"agree": 4, "disagree": 0}, "on_each_pair's_order": {"agree": 6, "disagree": 0}, "mean_difference": 0.223, "mean_absolute_difference_as_percent_of_the_mean_size": 1.9, "mean_absolute_difference_in_changes_between_members_as_percent_of_their_mean_size": 4.4}}}, {"quantity": "the wurtzite phase's e33, in C/m²", "methods_and_checks": ["DFT, for one domain at 0 K, from structures that the learned potential PET-MAD proposed. Each functional has its own relaxations. This quantity wasn't checked against measurements in GaN."], "members": [{"member": "n = 0 (Ga48N48)", "r²SCAN+rVV10": 0.9, "r²SCAN": 0.84, "PBEsol": 0.86, "LDA": 0.92}, {"member": "n = 4 (Ga44Lu4N48)", "r²SCAN+rVV10": 1.22, "r²SCAN": 1.14, "PBEsol": 1.17, "LDA": 1.24}, {"member": "n = 8 (Ga40Lu8N48)", "r²SCAN+rVV10": 1.49, "r²SCAN": 1.41, "PBEsol": 1.45, "LDA": 1.52}, {"member": "n = 16 (Ga32Lu16N48)", "r²SCAN+rVV10": 2.05, "r²SCAN": 1.96, "PBEsol": 2.03, "LDA": 2.12}], "agreement": {"margin": 0.015, "all methods": {"on_each_member's_sign": {"agree": 4, "disagree": 0}, "on_each_pair's_order": {"agree": 6, "disagree": 0}}, "r²SCAN against r²SCAN+rVV10": {"on_each_member's_sign": {"agree": 4, "disagree": 0}, "on_each_pair's_order": {"agree": 6, "disagree": 0}, "mean_difference": -0.0775, "mean_absolute_difference_as_percent_of_the_mean_size": 5.5, "mean_absolute_difference_in_changes_between_members_as_percent_of_their_mean_size": 2.4}, "PBEsol against r²SCAN+rVV10": {"on_each_member's_sign": {"agree": 4, "disagree": 0}, "on_each_pair's_order": {"agree": 6, "disagree": 0}, "mean_difference": -0.0375, "mean_absolute_difference_as_percent_of_the_mean_size": 2.7, "mean_absolute_difference_in_changes_between_members_as_percent_of_their_mean_size": 2.4}, "LDA against r²SCAN+rVV10": {"on_each_member's_sign": {"agree": 4, "disagree": 0}, "on_each_pair's_order": {"agree": 6, "disagree": 0}, "mean_difference": 0.035, "mean_absolute_difference_as_percent_of_the_mean_size": 2.5, "mean_absolute_difference_in_changes_between_members_as_percent_of_their_mean_size": 4.3}}}, {"quantity": "the wurtzite phase's d33 with its plane clamped, in pm/V", "methods_and_checks": ["DFT, for one domain at 0 K, from structures that the learned potential PET-MAD proposed. Each functional has its own relaxations. This quantity wasn't checked against measurements in GaN."], "members": [{"member": "n = 0 (Ga48N48)", "r²SCAN+rVV10": 2.36, "r²SCAN": 2.22, "PBEsol": 2.37, "LDA": 2.37}, {"member": "n = 4 (Ga44Lu4N48)", "r²SCAN+rVV10": 3.77, "r²SCAN": 3.57, "PBEsol": 3.83, "LDA": 3.8}, {"member": "n = 8 (Ga40Lu8N48)", "r²SCAN+rVV10": 5.37, "r²SCAN": 5.12, "PBEsol": 5.53, "LDA": 5.46}, {"member": "n = 16 (Ga32Lu16N48)", "r²SCAN+rVV10": 9.77, "r²SCAN": 9.35, "PBEsol": 10.29, "LDA": 10.13}], "agreement": {"margin": 0.05, "all methods": {"on_each_member's_sign": {"agree": 4, "disagree": 0}, "on_each_pair's_order": {"agree": 6, "disagree": 0}}, "r²SCAN against r²SCAN+rVV10": {"on_each_member's_sign": {"agree": 4, "disagree": 0}, "on_each_pair's_order": {"agree": 6, "disagree": 0}, "mean_difference": -0.252, "mean_absolute_difference_as_percent_of_the_mean_size": 4.7, "mean_absolute_difference_in_changes_between_members_as_percent_of_their_mean_size": 3.7}, "PBEsol against r²SCAN+rVV10": {"on_each_member's_sign": {"agree": 4, "disagree": 0}, "on_each_pair's_order": {"agree": 6, "disagree": 0}, "mean_difference": 0.188, "mean_absolute_difference_as_percent_of_the_mean_size": 3.5, "mean_absolute_difference_in_changes_between_members_as_percent_of_their_mean_size": 6.8}, "LDA against r²SCAN+rVV10": {"on_each_member's_sign": {"agree": 4, "disagree": 0}, "on_each_pair's_order": {"agree": 6, "disagree": 0}, "mean_difference": 0.123, "mean_absolute_difference_as_percent_of_the_mean_size": 2.3, "mean_absolute_difference_in_changes_between_members_as_percent_of_their_mean_size": 4.7}}}, {"quantity": "the wurtzite phase's thickness coupling kt², in %", "methods_and_checks": ["DFT, for one domain at 0 K, from structures that the learned potential PET-MAD proposed. Each functional has its own relaxations. This quantity wasn't checked against measurements in GaN."], "members": [{"member": "n = 0 (Ga48N48)", "r²SCAN+rVV10": 2.2, "r²SCAN": 1.9, "PBEsol": 2.0, "LDA": 2.2}, {"member": "n = 4 (Ga44Lu4N48)", "r²SCAN+rVV10": 4.4, "r²SCAN": 3.9, "PBEsol": 4.0, "LDA": 4.4}, {"member": "n = 8 (Ga40Lu8N48)", "r²SCAN+rVV10": 7.0, "r²SCAN": 6.3, "PBEsol": 6.6, "LDA": 7.1}, {"member": "n = 16 (Ga32Lu16N48)", "r²SCAN+rVV10": 14.2, "r²SCAN": 13.1, "PBEsol": 14.1, "LDA": 14.8}], "agreement": {"margin": 0.15, "all methods": {"on_each_member's_sign": {"agree": 4, "disagree": 0}, "on_each_pair's_order": {"agree": 6, "disagree": 0}}, "r²SCAN against r²SCAN+rVV10": {"on_each_member's_sign": {"agree": 4, "disagree": 0}, "on_each_pair's_order": {"agree": 6, "disagree": 0}, "mean_difference": -0.65, "mean_absolute_difference_as_percent_of_the_mean_size": 9.4, "mean_absolute_difference_in_changes_between_members_as_percent_of_their_mean_size": 6.7}, "PBEsol against r²SCAN+rVV10": {"on_each_member's_sign": {"agree": 4, "disagree": 0}, "on_each_pair's_order": {"agree": 6, "disagree": 0}, "mean_difference": -0.275, "mean_absolute_difference_as_percent_of_the_mean_size": 4.0, "mean_absolute_difference_in_changes_between_members_as_percent_of_their_mean_size": 2.8}, "LDA against r²SCAN+rVV10": {"on_each_member's_sign": {"agree": 4, "disagree": 0}, "on_each_pair's_order": {"agree": 6, "disagree": 0}, "mean_difference": 0.175, "mean_absolute_difference_as_percent_of_the_mean_size": 2.5, "mean_absolute_difference_in_changes_between_members_as_percent_of_their_mean_size": 4.9}}}, {"quantity": "the wurtzite phase's C33, in GPa", "methods_and_checks": ["DFT, for one domain at 0 K, from structures that the learned potential PET-MAD proposed. Each functional has its own relaxations. Against measurements, the stiffness of stress-free cells in r²SCAN+rVV10 had errors of −2 to +5% (5 values) in GaN."], "members": [{"member": "n = 0 (Ga48N48)", "r²SCAN+rVV10": 383.0, "r²SCAN": 379.0, "PBEsol": 362.0, "LDA": 387.0}, {"member": "n = 4 (Ga44Lu4N48)", "r²SCAN+rVV10": 323.0, "r²SCAN": 320.0, "PBEsol": 305.0, "LDA": 326.0}, {"member": "n = 8 (Ga40Lu8N48)", "r²SCAN+rVV10": 277.0, "r²SCAN": 276.0, "PBEsol": 262.0, "LDA": 279.0}, {"member": "n = 16 (Ga32Lu16N48)", "r²SCAN+rVV10": 210.0, "r²SCAN": 209.0, "PBEsol": 197.0, "LDA": 209.0}], "agreement": {"margin": 1.5, "all methods": {"on_each_member's_sign": {"agree": 4, "disagree": 0}, "on_each_pair's_order": {"agree": 6, "disagree": 0}}, "r²SCAN against r²SCAN+rVV10": {"on_each_member's_sign": {"agree": 4, "disagree": 0}, "on_each_pair's_order": {"agree": 6, "disagree": 0}, "mean_difference": -2.25, "mean_absolute_difference_as_percent_of_the_mean_size": 0.8, "mean_absolute_difference_in_changes_between_members_as_percent_of_their_mean_size": 1.9}, "PBEsol against r²SCAN+rVV10": {"on_each_member's_sign": {"agree": 4, "disagree": 0}, "on_each_pair's_order": {"agree": 6, "disagree": 0}, "mean_difference": -16.8, "mean_absolute_difference_as_percent_of_the_mean_size": 5.6, "mean_absolute_difference_in_changes_between_members_as_percent_of_their_mean_size": 4.8}, "LDA against r²SCAN+rVV10": {"on_each_member's_sign": {"agree": 4, "disagree": 0}, "on_each_pair's_order": {"agree": 6, "disagree": 0}, "mean_difference": 2.0, "mean_absolute_difference_as_percent_of_the_mean_size": 0.8, "mean_absolute_difference_in_changes_between_members_as_percent_of_their_mean_size": 2.8}}}]}